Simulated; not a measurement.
{"formula": "Mg6Se5S", "space_group": "C2/m", "property": "point defect", "of": {"defect": "S vacancy"}, "method": {"name": "DD-RSH-CAM supercell at one k-point, with the atoms held where r²SCAN left them after a search in PBEsol, and corrected for its size", "program": "VASP 6.6.1, with our DFT code for the band gap and the permittivities, and pydefect 0.10.1 for the correction", "known_error": "Seven anion vacancies' levels were 0.2 eV from measured ones on average."}, "notes": ["Charges from +2 to 0 were calculated, in a supercell of 48 atoms whose images lie 10.2 Å apart. There, at one mean-value k-point, away from Γ, VASP relaxed seven defect structures with PBEsol, and then, with r²SCAN, the best at each charge that the defect held. A relaxation stops, often at its first step in the second functional, once it is predicted to gain under 4 meV more in the first or 8 meV in the second, and that gain is counted. One that runs out of steps may have up to 50 meV left. The size correction (after Kumagai and Oba) uses a static permittivity of 17.1 to 17.2 by axis.", "The remaining notes are on the crystal's structure and ground state.", "The gap in r²SCAN is typically 20 to 30% too narrow, by our tests."], "caution": "Some of these results are doubtful; see the notes after them.", "structure": {"cell": {"a": 6.65, "b": 11.519, "c": 6.648, "beta": 109.47}, "sites": [["Mg", "4i", 0.2573, 0, 0.7463], ["Mg", "8j", 0.2447, 0.3375, 0.7469], ["Se", "2a", 0, 0, 0], ["Se", "4g", 0, 0.3331, 0], ["Se", "4h", 0, 0.1669, 0.5], ["S", "2d", 0, 0.5, 0.5]], "relaxed_in": "r²SCAN", "starting_structure": "a calculated one from the Alexandria database"}, "values": {"host_band_gap_eV": 3.24, "stable_charges": [2, 1, 0], "further_charges_may_be_stable": true, "transition_levels": [{"charges": "+2/+1", "above_valence_band_eV": 2.4, "below_conduction_band_eV": 0.84}, {"charges": "+1/0", "above_valence_band_eV": 2.52, "below_conduction_band_eV": 0.71}]}, "ground_state": {"method": "r²SCAN", "program": "our DFT code", "energy_above_hull_meV_per_atom": 16, "magnetic_order": "none"}, "notes_on_the_results": {"notes": ["VASP then ran DD-RSH-CAM on three of the defect's structures and on the perfect cell, with the atoms held. Those are the states that were stable in r²SCAN or might become so, and the hybrid hasn't tested any other charge. The valence-band top is the perfect cell's highest level, moved by r²SCAN's step from its k-point to the true top, and the gap of 3.2 eV is DD-RSH-CAM's by our DFT code. DD-RSH-CAM's share of exact exchange falls from 100% at short range to 18% at long range, which is the inverse of the crystal's electronic permittivity, and is half way between at 0.4 Å.", "As the Fermi level rises through the gap, the defect's charge goes from +2 to +1, then 0. (+2/+1) lies 2.40 eV above the valence-band top and 0.84 eV below the conduction-band bottom. (+1/0) lies 2.52 eV above the valence-band top and 0.71 eV below the conduction-band bottom. No negative state was found to be stable in the gap.", "Counting from the valence-band top, the study from r²SCAN's energies, in HSE06's gap of 2.8 eV, has (+2/+1) at 2.10 eV; (+1/0) at 2.28 eV. That puts (+2/+1) 0.67 eV and (+1/0) 0.50 eV below HSE06's conduction-band bottom.", "At a charge of +2, its 6 nearest Mg (at first 2.66 Å away) move about 0.35 Å outwards. At a charge of +1, with one unpaired electron, its 6 nearest Mg (at first 2.66 Å away) move about 0.15 Å outwards. At a charge of 0, its 6 nearest Mg (at first 2.66 Å away) move about 0.05 Å inwards.", "No run was made at a negative charge, since the search stops where PBEsol shows no level of the defect's own for more electrons, so such a state isn't ruled out.", "The charge +1 is stable by only 0.06 eV, which is within this method's error, so it may not be stable at all."]}, "run_times": {"this_property": ["Our DFT code, r²SCAN DFPT permittivity and Born charges with their ground state (12 atoms, 4×4×4 k-mesh, further k-points of its own for the field's response): 27 s on 16 vCPUs (AMD EPYC).", "Our DFT code, RPA@r²SCAN dielectric matrix at one q-point with its ground state (12 atoms, 3 k-points, 1,002 empty bands, 150 eV screening cutoff): 21 s on 16 vCPUs (AMD EPYC).", "Our DFT code, DD-RSH-CAM single point (12 atoms, 36 k-points): 53 s on 16 vCPUs (AMD EPYC).", "Our DFT code, DD-RSH-CAM's screened stand-in single point with band energies (12 atoms, 36 k-points, bands at 2 k-points): 61 s on 16 vCPUs (AMD EPYC).", "Our DFT code, r²SCAN single point (12 atoms, 36 k-points): 6 s on 4 vCPUs (AMD EPYC).", "Our DFT code, HSE06 single point with band energies (12 atoms, 36 k-points, bands at 2 k-points): 66 s on 16 vCPUs (AMD EPYC).", "Our DFT code, r²SCAN single point with band energies (12 atoms, 100 k-points, bands at 4 k-points): 13 s on 4 vCPUs (AMD EPYC).", "Our DFT code, r²SCAN DFPT Γ-point phonons, permittivity and Born charges with their ground state (12 atoms, 4×4×4 k-mesh, further k-points of its own for the field's response): 51 s on 16 vCPUs (AMD EPYC).", "pydefect, finite-size charge corrections, 8 runs: 2 to 3 s each on 4 vCPUs, summing to 17 s.", "Its runs, timed or not, include those on the perfect crystal, and the semilocal search for the defect's structures."]}}